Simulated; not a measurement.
{"kind": "a ferroelectric domain wall's energy and its barrier to moving", "material": "AlP", "phase": "wurtzite (P6₃mc), whose non-polar parent has flat hexagonal layers. That phase is assumed, and needn't be the stable one, nor switch in practice", "condition": "on its own relaxed lattice", "wall": "180° wall on (11-20), the armchair inversion boundary", "method": "Plane-wave PAW DFT at 0 K, with no applied field and no zero-point energy, in our DFT code, whose builds are named with the runs below. The main method is r²SCAN+rVV10, on whose forces the structures were relaxed. The periodic cell has 60 sites and two walls, and is 29 Å long. Its first two vectors are the single domain's, and its third was free. The two domains were joined at a plane and relaxed, from 3 starts. The learned potential PET-MAD then relaxed 15 shaken or shifted copies of one wall, and found no other low form that passed our tests. The step is a climbing elastic band of 7 images, on which one wall moves by 1.93 Å to its next like place, everywhere at once. PET-MAD relaxed 4 starting paths, and DFT 2 of them, with steps that the potential proposed. All that was done again in r²SCAN and PBEsol, each from its own relaxed crystal. The values in LDA and HSE06 are single points on the main method's structures, stretched to each one's own lattice, which tend to agree better than separate relaxations would. Our DFT code's energies are on a 3×3×1 k-mesh through Γ, where the relaxations had it shifted, at a cutoff of 300 eV. Its search for lower electronic states was on for each of those points, which were closed shells, without spin. A real wall moves far more easily, by small nuclei and with the help of heat.", "numerical_checks": "In a few early wurtzites and PbTiO₃, VASP's wall energies and barriers on the same structures lay within 3% of these. In 19 walls a search three times as wide changed no energy by over 0.1%, and lowered no barrier by over 3.4 mJ/m² (7%). In short cells of 17 wurtzites and PbTiO₃ the RPA's wall energies lay 3 to 14% over r²SCAN's, and its barriers within 9%. In AgI, CuI and CuBr its energies were 25 to 290% higher, and its barriers up to 41%. In nine fluorites its energies lay within 3%, but for the Pbca wall's, which were about 10 mJ/m² (35 to 71%) lower, and its barriers were up to 54% higher. In longer cells GaN's values moved by under 1%, and the energy and barrier of PbTiO₃'s 90° wall by 1.5 and 11%.", "series": ["Domain walls in AlP, on its own relaxed lattice, changing the wall", "The 180° wall on (11-20), the armchair inversion boundary, in bulk AlP that is strained across its polar axis, changing the biaxial strain", "The 180° wall on (11-20), the armchair inversion boundary, in crystals of the wurtzite family on their own lattices, changing the crystal"], "lab_check": "No measured barrier or binding energy was found, nor any directly measured wall energy, so those are unchecked. The main method met five of six marks on walls' structure and gap, which were set beforehand. At GaN's (10-10) wall one domain's Ga layers lie 7.5 pm along c from the other's N layers, against a measured 8 ± 1 (7% less), and the wall expands by 4.7 pm, against 0 ± 4, which is the miss (1.7% of the planes' spacing; Labat et al., doi:10.1021/acsnano.5b03857). That plane is lower than (11-20), as is seen. The gap there is unchanged within 0.4%, where luminescence suggests a fall of 0.55% (arXiv:1607.04036). That met its mark only barely, so small changes of a gap shouldn't be trusted. In GaN with 31% Sc, the steps between facing columns are 2% larger for the metals, and 15% smaller for N, than those imaged in a film that its authors modelled at that share (arXiv:2312.08645).", "wall_energy_mJ_per_m2": {"r²SCAN+rVV10": 250.6, "r²SCAN": 237.2, "PBEsol": 231.7, "LDA": 244.9, "HSE06": 236.8}, "barrier_to_one_step_mJ_per_m2": {"r²SCAN+rVV10": 250.5, "r²SCAN": 251.9, "PBEsol": 229.8, "LDA": 236.9, "HSE06": 250.9}, "agreement": "The methods agree on the sign of the wall's energy, and span 8% of the largest value. The methods agree on the sign of the barrier, and span 9% of the largest value.", "frame": "The wall lies in the xy plane, with the domain A above it and B below, and a step moves it upwards, so that B grows. From the non-polar parent, A's cations are shifted against its anions towards +x, and B's towards −x, and at a 90° wall both towards +z as well. A row is a line of atoms along x.", "in_r²SCAN+rVV10": {"single_domain": {"lattice_Å": {"a": 3.859, "c": 6.344}, "change_of_polarisation_as_the_wall_passes_by_Berry_phases_µC_per_cm2": 184.6}, "expansion_across_the_wall_pm": 7, "offset_of_A's_cation_lattice_from_B's_along_x_and_y_pm": [105, 0], "rows_across_the_wall": {"columns": "element, height above the wall (Å), shift along x (Å) from the middle of its three anions in the basal plane and the two along c", "rows": ["Al -6.8 -0.796", "Al -6.8 -0.796", "Al -4.8 -0.798", "Al -4.8 -0.798", "Al -2.9 -0.800", "Al -2.9 -0.800", "Al -1.0 -0.692", "Al -1.0 -0.692", "Al 1.0 0.692", "Al 1.0 0.692", "Al 2.9 0.800", "Al 2.9 0.800", "Al 4.8 0.799", "Al 4.8 0.798", "Al 6.8 0.796", "Al 6.8 0.796"]}, "bonds_and_charges": {"about": "An ion's neighbours are the counter-ions within 1.27 times the mean of its three shortest bonds.", "in_a_domain": {"Al": {"ions_by_number_of_neighbours": {"4": 2}, "shortest_mean_longest_bond_Å": [2.366, 2.368, 2.376], "least_and_most_Bader_charge": [2.22, 2.22]}, "P": {"least_and_most_Bader_charge": [-2.22, -2.22]}}, "within_2.9_Å_of_the_wall": {"Al": {"ions_by_number_of_neighbours": {"4": 8}, "shortest_mean_longest_bond_Å": [2.342, 2.362, 2.379], "least_and_most_Bader_charge": [2.22, 2.22]}, "P": {"least_and_most_Bader_charge": [-2.22, -2.22]}}, "the_same_at_the_top_of_the_step": {"Al": {"ions_by_number_of_neighbours": {"3": 1, "4": 5}, "shortest_mean_longest_bond_Å": [2.315, 2.354, 2.407], "least_and_most_Bader_charge": [2.14, 2.23]}, "P": {"least_and_most_Bader_charge": [-2.24, -2.13]}}}, "step": {"wall's_area_in_the_cell_Å2": 42.4, "images'_energies_meV": [0, 120, 490, 659, 313, 659, 488, 119, 0], "share_of_the_step's_dipole_by_formal_charges": [0.0, 0.05, 0.17, 0.27, 0.5, 0.73, 0.84, 0.95, 1.0], "furthest_move": "Al, by 1.05 Å", "order": "The cell's 2 moving rows go one after another.", "field_that_would_tilt_every_image_below_the_start_to_first_order_MV_per_cm": 31.0}}, "in_r²SCAN": {"lattice_Å": {"a": 3.866, "c": 6.353}, "change_of_polarisation_as_the_wall_passes_by_Berry_phases_µC_per_cm2": 183.9}, "in_PBEsol": {"lattice_Å": {"a": 3.861, "c": 6.338}, "change_of_polarisation_as_the_wall_passes_by_Berry_phases_µC_per_cm2": 184.1}, "band_edges": {"about": "On the k-mesh, with the potentials lined up in the middles of the domains.", "r²SCAN+rVV10": {"gap_of_a_single_domain_eV": 2.457, "gap_of_the_cell_with_walls_eV": 2.457, "shifts_of_its_valence_and_conduction_edges_eV": [0.01, 0.01]}, "HSE06": {"gap_of_a_single_domain_eV": 2.927, "gap_of_the_cell_with_walls_eV": 2.905, "shifts_of_its_valence_and_conduction_edges_eV": [0.01, -0.02]}}, "structure_in_r²SCAN+rVV10": {"about": "The atoms within 5.5 Å of the plane where the domains were joined, in Å.", "cell": [[6.344, 0.0, 0.0], [0.0, 6.684, 0.0], [-0.001, 3.339, 29.09]], "atoms": ["Al -0.457 2.122 -4.858", "Al 2.715 4.341 -4.858", "P 0.339 4.349 -4.855", "P 3.511 2.113 -4.855", "Al -0.456 5.475 -2.930", "Al 2.716 0.988 -2.929", "P 0.349 1.008 -2.932", "P 3.521 5.455 -2.932", "Al -0.462 2.146 -1.033", "Al 2.711 4.317 -1.033", "P 0.332 4.350 -1.020", "P 3.504 2.113 -1.020", "Al 0.601 5.489 1.041", "Al 3.773 0.975 1.042", "P -0.192 1.008 1.028", "P 2.980 5.455 1.029", "Al 0.596 2.133 2.938", "Al 3.768 4.330 2.938", "P -0.209 4.350 2.941", "P 2.963 2.114 2.941", "Al 0.597 5.464 4.866", "Al 3.769 0.999 4.866", "P -0.200 1.007 4.863", "P 2.972 5.456 4.863"]}, "run_times": ["r²SCAN+rVV10 relaxation of the unit cell in our DFT code, with starts or steps proposed by the learned potential PET-MAD, and its Berry phases (4 atoms): 37 s on 8 vCPUs (Intel Xeon).", "r²SCAN+rVV10 relaxations and elastic bands of a clean wall in our DFT code, with starts or steps proposed by the learned potential PET-MAD (60 atoms): 376 s on 16 vCPUs (AMD EPYC).", "r²SCAN+rVV10 single points in our DFT code, with a search for lower electronic states (60 atoms): 76 s on 16 vCPUs (Intel Xeon).", "LDA relaxation of the unit cell in our DFT code, with starts or steps proposed by the learned potential PET-MAD, and its Berry phases (4 atoms): 44 s on 8 vCPUs (Intel Xeon).", "LDA single points in our DFT code, with a search for lower electronic states (60 atoms): 12 s on 16 vCPUs (AMD EPYC).", "HSE06 relaxation of the unit cell in our DFT code, with starts or steps proposed by the learned potential PET-MAD (4 atoms): 43 s on 8 vCPUs (Intel Xeon).", "HSE06 single points in our DFT code, with a search for lower electronic states (60 atoms): 252 s on 16 vCPUs (AMD EPYC).", "r²SCAN relaxation of the unit cell in our DFT code, with starts or steps proposed by the learned potential PET-MAD, and its Berry phases (4 atoms): 16 s on 8 vCPUs (AMD EPYC).", "r²SCAN relaxations and elastic bands of a clean wall in our DFT code, with starts or steps proposed by the learned potential PET-MAD (60 atoms): 1,908 s on 16 vCPUs (Intel Xeon).", "r²SCAN single points in our DFT code, with a search for lower electronic states (60 atoms): 123 s on 16 vCPUs (Intel Xeon).", "PBEsol relaxation of the unit cell in our DFT code, with starts or steps proposed by the learned potential PET-MAD, and its Berry phases (4 atoms): 37 s on 8 vCPUs (Intel Xeon).", "PBEsol relaxations and elastic bands of a clean wall in our DFT code, with starts or steps proposed by the learned potential PET-MAD (60 atoms): 487 s on 16 vCPUs (Intel Xeon).", "PBEsol single points in our DFT code, with a search for lower electronic states (60 atoms): 12 s on 16 vCPUs (AMD EPYC)."]}